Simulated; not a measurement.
{"formula": "Mg2ZnSe2S", "space_group": "Cmc2_1", "property": "point defect", "of": {"defect": "F on Se's site"}, "method": {"name": "HSE06 supercell at one k-point, with the atoms held where r²SCAN left them after a search in PBEsol, and corrected for its size", "program": "VASP 6.6.1, with our DFT code for the band gap and the permittivities, and pydefect 0.10.1 for the correction"}, "notes": ["Charges from +1 to −1 were calculated, in a supercell of 48 atoms whose images lie 9.6 Å apart. There, at one mean-value k-point, away from Γ, VASP relaxed twelve defect structures with PBEsol, and then, with r²SCAN, the best at each charge that the defect held. A relaxation stops, often at its first step in the second functional, once it is predicted to gain under 4 meV more in the first or 8 meV in the second, and that gain is counted. One that runs out of steps may have up to 50 meV left. The size correction (after Kumagai and Oba) uses a static permittivity of 7.2 to 7.8 by axis.", "Only the nearest neighbours are listed, so longer bonds may be left out.", "The remaining notes are on the crystal's structure and ground state.", "The gap in r²SCAN is typically 20 to 30% too narrow, by our tests."], "caution": "Some of these results are doubtful; see the notes after them.", "values": {"host_band_gap_eV": 3.53, "stable_charges": null, "transition_levels": [{"charges": "+1/-1", "above_valence_band_eV": null, "below_conduction_band_eV": null}]}, "structure": {"cell": {"a": 12.335, "b": 7.063, "c": 6.575}, "sites": [["Mg", "8b", 0.1598, 0.1744, 0], ["Zn", "4a", 0, 0.3483, 0.4813], ["Se", "8b", 0.1596, 0.1752, 0.6086], ["S", "4a", 0, 0.3472, 0.1233]], "relaxed_in": "r²SCAN", "starting_structure": "a calculated one from the Alexandria database"}, "ground_state": {"method": "r²SCAN", "program": "our DFT code", "energy_above_hull_meV_per_atom": 30, "magnetic_order": "none"}, "notes_on_the_results": {"notes": ["VASP then ran HSE06 on four of the defect's structures and on the perfect cell, with the atoms held. Those are the states that were stable in r²SCAN or might become so, and the hybrid hasn't tested any other charge. The valence-band top is the perfect cell's highest level, moved by r²SCAN's step from its k-point to the true top, and the gap of 3.5 eV is HSE06's by our DFT code.", "As the Fermi level rises through the gap, the defect's charge seems to go from +1 to −1. (+1/−1) isn't settled: at a charge of 0, the study in r²SCAN, with self-interaction taken out, traps its electron, and the hybrid binds it less than that study does, and by under 0.6 eV if at all, on a structure from that study. Whatever that state's energy, the charges +1 and −1 cross 2.89 eV above the valence-band top and 0.64 eV below the conduction-band bottom, so the donor level is at least that deep. The charge of −1 may not be stable at all, since the state at a charge of 0 may lie lower.", "Counting from the valence-band top, the study from r²SCAN's energies, in the same gap, has (+1/0) at 2.66 eV; (0/−1) unsettled at 2.96 eV. That study's energy at a charge of 0 isn't plain r²SCAN's, whose self-interaction tends to spread a carrier. The trapped electron's energy is taken from its orbital, as calculated in the same structure without that carrier.", "At a charge of +1, it has 2 Mg at 1.92 Å, where Se had 1 Zn at 2.46 Å and 3 Mg at 2.57 Å (of which 1 Mg is now 4.07 Å away and 1 Zn is now 3.69 Å away), and lies 0.9 Å off the site, and one Mg atom has moved 1.0 Å away from the defect's site. At a charge of −1, it has 3 Mg at 1.98 to 2.13 Å, where Se had 1 Zn at 2.46 Å and 3 Mg at 2.57 Å (of which 1 Zn is now 3.17 Å away), and lies 1.3 Å off the site, and one Mg atom has moved 0.7 Å towards the defect's site.", "With self-interaction taken out, the study in r²SCAN traps an electron 0.88 eV from the conduction-band bottom, at a charge of 0. Methods can differ by half an eV or more on such a carrier, even on one structure.", "These further numbers aren't settled. A state at a charge of 0 isn't counted, since a carrier is bound less than in r²SCAN with its self-interaction taken out. If it is counted, then by HSE06's own states, at +1, 0 and −1, the metastable (+1/0) lies 0.46 eV below the conduction-band bottom.", "HSE06 often makes so wide a gap too narrow, by a few tenths of an eV or, in the widest, by over 2 eV, so levels may lie further from one edge or both than is given, and one just inside the true gap may be missed."], "on_the_method": {"known_error": "Twenty donors' levels were 0.13 eV from measured ones on average, but the eight deeper than 0.1 eV were 0.3 off and the worst 1.2."}}, "run_times": {"this_property": ["Our DFT code, r²SCAN single point (12 atoms, 36 k-points): 10 s on 4 vCPUs (AMD EPYC).", "Our DFT code, HSE06 single point (12 atoms, 3×3×3 k-mesh): 38 s on 16 vCPUs (AMD EPYC).", "Our DFT code, r²SCAN single point with band energies (12 atoms, 64 k-points, bands at 4 k-points): 14 s on 4 vCPUs (AMD EPYC).", "Our DFT code, r²SCAN DFPT Γ-point phonons, permittivity and Born charges with their ground state (12 atoms, 36 k-points, further k-points of its own for the field's response): 40 s on 16 vCPUs (AMD EPYC).", "pydefect, finite-size charge corrections, 18 runs: 2 to 4 s each on 4 vCPUs, summing to 49 s.", "Its runs, timed or not, include those on the perfect crystal, and the semilocal search for the defect's structures."]}}